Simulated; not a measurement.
{"film": "amorphous WO₃", "guest": "Ru", "charge": "+3", "method": "Plane-wave PAW DFT in our DFT code, at Γ, in fixed periodic cells with one added atom of the guest. Many starts were proposed by a learned potential, and r²SCAN found every structure here, with a cutoff of 330 eV, coarse grids and a held total spin. Energies are single points at those structures, with a free spin and the program's search for lower electronic states, in r²SCAN, r²SCAN+rVV10 and PBEsol at 570 eV, and in HSE06 and DD-PBE0 at 510 eV. (The cutoffs are smooth, and the program's warnings quote their upper ends, 10% higher.) Another method may prefer another site, spin or path than r²SCAN's. DD-PBE0 is PBE0 with 1/ε∞ of exact exchange, here 0.29. A full shell with a wide gap was tested for a magnetic state only in r²SCAN. There is no spin–orbit coupling, and no thermal or zero-point term. A cell's highest filled and lowest empty Kohn–Sham levels are given where they lie at the guest, shifted for its images, which can put them outside the gap.", "cells": "The film is modelled by 6 periodic cells, with no surface, which were chosen from 7 for a low energy and a wide gap. First the learned potential PET-MAD-S 1.6 quenched them from the melt at a median rate of about 70 K/ps, with springs to keep hot anions from pairing. r²SCAN, in an earlier build of our DFT code, then aged each by keeping whichever of over 100 local disturbances lowered it, and r²SCAN+rVV10 relaxed it to zero stress. The cells that are wide enough to use are open ones, with large voids and many terminal O. This record uses 2 of them.", "check_against_measurements": "This film and charge haven't been checked. In the method's main check, which it missed, singly charged ions' barriers in SiO₂ and As₂Se₃ were about a quarter too low. Six looser comparisons were from 56% too low to 31% too high, and four disputed or doubtful measurements were missed by factors of 2 to 9.", "known_errors": "Cells' barriers scatter by a median 21% of their mean. A missed chain leaves a barrier too high, and a missed site too low. Searched twice as hard from another seed, 11 barriers under 2.8 eV moved by a mean of 7% (37% at worst). Higher ones are usually too high: 11 moved by a mean of 12% (39% at worst), mostly downwards. The RPA, at r²SCAN's structures, differed from 113 full shells' barriers by a mean of 4%, and VASP's r²SCAN from 14 barriers by 1%. In cells four times as large, 9 barriers at charge +1 moved by a mean of 1.4%, and 3 other saddles weren't found again. Real films have rarer and deeper traps, and other defects, than a few small cells do.", "film_alone": {"atoms_in_a_cell": {"O": 81, "W": 27}, "density_g_per_cm3": 5.0, "gap_at_Γ_eV": {"r²SCAN": 2.71, "r²SCAN+rVV10": 2.71, "PBEsol": 2.35, "HSE06": 3.7, "DD-PBE0": 4.81}}, "definitions": "A cell's barrier is the highest top on the lowest chain of hops found that takes the guest from its lowest site to a site at least 10 Å away, and counts from the lowest site. The search, in r²SCAN, pulled the guest from the low sites in many directions, ran elastic bands between some of them, converged the saddles that mattered, and relaxed to both sides of each. The other methods were run only at the first site and r²SCAN's one or two highest tops, so they can miss their own highest. It's that atom's own barrier, with no field and no other defect. The charge is the whole cell's, and the barrier has no correction for its images. The film's strain energy is that of its atoms as they stand, with the guest taken away, over the untouched film. Its lasting change compares the last site with the first, each emptied and relaxed. Two of the film's atoms count as bonded up to 0.33 Å over their covalent radii's sum, unless both are Si, Ge, B or P and they share two or more N, O or C neighbours. A bond is listed as broken or made only if their distance also changes by over 0.5 Å, and a metal's contacts with metals, Si or Ge aren't listed.", "this_charge's_mean_energy_over_the_stablest_at_mid-gap_eV": {"HSE06": 0.34}, "methods_spread_percent_of_r²SCAN's": 11, "methods_agree_on_the_cells'_order": false, "rates": {"about": "log₁₀ of the rate a second of such a move, from each method's mean barrier, with an assumed prefactor of 10¹³ a second, no field, and the film and the charge unchanged. An error of 0.2 eV is 1.5 powers of ten at 400 °C.", "100 °C": {"r²SCAN": -25.6, "r²SCAN+rVV10": -27.9, "PBEsol": -27.7, "HSE06": -23.6, "DD-PBE0": -24.8, "r²SCAN's_slowest_and_fastest_cells": [-26.3, -25.0]}, "400 °C": {"r²SCAN": -8.4, "r²SCAN+rVV10": -9.7, "PBEsol": -9.5, "HSE06": -7.3, "DD-PBE0": -8.0, "r²SCAN's_slowest_and_fastest_cells": [-8.8, -8.1]}}, "by_cell": {"cell 1": {"search": "16 paths that a learned potential proposed, 415 pulls and 14 bands met 346 sites and 76 converged saddles, in 31,551 force calls, of which the last 5,374 gained little or nothing. It had gone on from a lower site that was found after it first ended.", "r²SCAN": {"lowest_site": {"film's_bonds_changed": {"broken": {"W–O": 11}, "made": {"W–O": 9}}, "guest's_Bader_charge_e": 1.8, "cell's_moment_μB": 3.0, "guest's_Hirshfeld_moment_μB": 2.35, "highest_filled_level": {"over_the_film's_valence_edge_eV": 1.04, "share_on_the_guest": 0.63}, "lowest_empty_level": {"over_the_film's_valence_edge_eV": 1.85, "share_on_the_guest": 0.41}, "film's_strain_energy_eV": 2.73}, "highest_top": {"distance_from_the_lowest_site_Å": 3.2, "film's_bonds_changed_since_then": {"broken": {"W–O": 1}}, "neighbours_Å": "O 1.76, O 1.87", "guest's_Bader_charge_e": 1.57, "cell's_moment_μB": 3.0, "guest's_Hirshfeld_moment_μB": 2.39, "highest_filled_level": {"over_the_film's_valence_edge_eV": 0.08, "share_on_the_guest": 0.75}, "lowest_empty_level": {"over_the_film's_valence_edge_eV": 1.43, "share_on_the_guest": 0.52}, "film's_strain_energy_eV": 3.72}, "hops": [{"neighbours_at_the_top_Å": "O 1.82, O 1.96, O 1.97, O 2.30", "neighbours_there_Å": "O 1.89, O 1.94, O 2.03, O 2.10, O 2.35", "guest_moves_Å": 0.9, "film's_largest_move_Å": 2.0}, {"neighbours_there_Å": "O 1.91, O 1.93, O 2.00, O 2.02", "guest_moves_Å": 2.3, "film's_largest_move_Å": 1.7, "lesser_sites_passed": 1}, {"neighbours_at_the_top_Å": "O 1.76, O 1.87", "guest_moves_Å": 4.1, "film's_largest_move_Å": 1.9, "lesser_sites_passed": 1}, {"top_is": "the highest point of a pull or a band, as no saddle converged", "neighbours_there_Å": "O 1.90, O 1.93, O 1.97, O 1.99", "guest_moves_Å": 1.5, "film's_largest_move_Å": 1.0}, {"neighbours_at_the_top_Å": "O 1.77, O 2.02, O 2.23, O 2.51", "neighbours_there_Å": "O 1.84, O 2.04, O 2.07, O 2.10", "guest_moves_Å": 3.0, "film's_largest_move_Å": 2.5, "lesser_sites_passed": 3}, {"neighbours_at_the_top_Å": "O 1.80, O 2.03, O 2.09, O 2.30", "guest_moves_Å": 3.9, "film's_largest_move_Å": 1.5, "lesser_sites_passed": 2}], "film's_bonds_changed_at_the_end": {"broken": {"W–O": 2}, "made": {"W–O": 2}}, "lasting_change_in_the_film_eV": 0.22}}}, "doubts": ["Some of these results are doubtful; see the notes after them."], "notes_on_the_results": {"doubts": ["The search in cell 2 was still finding lower chains or sites near its end."]}, "run_times": ["further relaxations at one charge, in r²SCAN at the searches' cutoff, in our DFT code, 2 runs (109 atoms): 7,489 to 10,547 s each on 16 vCPUs (AMD EPYC, Intel Xeon).", "a stretch of the search for hops, in r²SCAN at the searches' cutoff, in our DFT code, 2 runs (109 atoms): 8,291 to 8,739 s each on 16 vCPUs (AMD EPYC, Intel Xeon).", "a stretch of the search for hops, in r²SCAN at the searches' cutoff, in our DFT code, 7 runs (109 atoms): 6 to 4,272 s each on one H100.", "searches for saddles and their ends with a learned potential, and not DFT, 6 runs (109 atoms): 652 to 1,088 s each on one shared H100.", "saddles from proposed paths, in r²SCAN at the searches' cutoff, in our DFT code, 3 runs (109 atoms): 621 to 665 s each on one H100.", "relaxations of the film with the guest taken out, in r²SCAN at the searches' cutoff, in our DFT code, 3 runs (108 atoms): 621 to 1,021 s each on 4 vCPUs (AMD EPYC 9755, Intel Xeon).", "single points in r²SCAN, with the search for lower states, in our DFT code, 9 runs (108 to 109 atoms): 290 to 3,200 s each on 8 vCPUs (AMD EPYC 9755, Intel Xeon).", "single points in r²SCAN, then r²SCAN+rVV10, then PBEsol, with the search for lower states, in our DFT code, 6 runs (109 atoms): 430 to 2,152 s each on 8 vCPUs (AMD EPYC 9755, Intel Xeon).", "single points in HSE06, then DD-PBE0, with the search for lower states, in our DFT code, 6 runs (109 atoms): 46 to 83 s each on one H100."]}